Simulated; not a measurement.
{"formula": "K3LaCe2S6", "space_group": "C2/m", "property": "relaxed structure and formation energy", "method": {"name": "r²SCAN+rVV10", "program": "dft", "known_error": "On compounds with a large volume per atom in our tests, it missed measured formation enthalpies by 0.06 eV per atom and volumes by 1.7% on average. Its competing phases and elements may have used any of our builds. Put on one zero, their energies agreed within 0.13 meV per atom in nine of ten, but about one magnetic run in fifty ended in another state."}, "notes": ["A learned potential took the relaxation's first steps, and DFT finished it. No distortion of lower symmetry was looked for, except any that an order of spins or orbitals brings, so the crystal may be unstable against one.", "The hull is built from a list of measured and predicted phases of these elements, in the same method. Most of those were relaxed by a learned potential and then loosely by DFT, which in a few left the potential's cell as it was.", "A label such as K1 counts that element's sites, in the structure's order.", "The formation energy is relative to bcc K, double hcp La, fcc Ce and orthorhombic S₈.", "Our list of phases has no other structure of this formula, so none was compared.", "r²SCAN leaves the 4f electron of trivalent Ce at the Fermi level, which can make an insulator a metal. A partly filled 4f shell has several states in r²SCAN, and a calculation can end in one that is up to 0.1 eV per atom above the lowest.", "r²SCAN+rVV10 can choose the wrong magnetic order, or give one to a crystal that really has none.", "The moment on Ce is the spin alone, without the orbital moment, which opposes the spin and is usually larger."], "caution": "Some of these results are doubtful; see the notes after them.", "structure": {"cell": {"a": 7.338, "b": 12.71, "c": 7.654, "beta": 108.64}, "sites": [["K", "2a", 0, 0, 0], ["K", "4g", 0, 0.3334, 0], ["La", "2d", 0, 0.5, 0.5], ["Ce", "4h", 0, 0.1667, 0.5], ["S", "4i", 0.2341, 0, 0.711], ["S", "8j", 0.2384, 0.3319, 0.7108]], "relaxed_in": "r²SCAN+rVV10", "before_relaxation": {"source": "a calculated one from the Alexandria database", "space_group": "C2/m", "cell": {"a": 7.356, "b": 12.741, "c": 7.755, "beta": 108.43}, "sites": [["K", "2a", 0, 0, 0], ["K", "4g", 0, 0.3336, 0], ["La", "2d", 0, 0.5, 0.5], ["Ce", "4h", 0, 0.1667, 0.5], ["S", "4i", 0.2317, 0, 0.7069], ["S", "8j", 0.2375, 0.3314, 0.7066]]}}, "values": {"formation_energy_eV_per_atom": -2.164, "energy_above_hull_meV_per_atom": 0, "cohesive_energy_eV_per_atom": 5.01, "band_gap_eV": 0.82, "gap_is_direct": false, "least_direct_gap_eV": 0.86, "density_g_per_cm3": 3.58, "volume_Å3_per_atom": 28.19, "magnetic_order": "ferromagnetic", "kind_of_order_is_decided_in_this_method": false, "net_moment_μB_per_formula_unit": 2.0, "dimensions_of_bonding": 3, "is_polar": false, "nearest_neighbours_Å": {"Ce–S": 2.88, "La–S": 2.9, "K–S": 3.21}, "neighbours": {"K1": "6 S (2 at 3.21 and 4 at 3.23 Å) [KS₆ octahedron, angles 82 to 98°]", "K2": "6 S (2 at 3.21 and 4 at 3.23 Å) [KS₆ octahedron, angles 82 to 98°]", "La": "6 S at 2.90 Å [LaS₆ octahedron, angles 85 to 95°]", "Ce": "6 S at 2.88 Å [CeS₆ octahedron, angles 85 to 94°]", "S1": "2 Ce at 2.88 Å, 1 La at 2.90 Å and 3 K (1 at 3.21 and 2 at 3.23 Å)", "S2": "2 Ce at 2.88 Å, 1 La at 2.90 Å and 3 K (1 at 3.21 and 2 at 3.23 Å)"}, "lowest_mixture_of_other_formulas": [{"formula": "KCeS2", "space_group": "R-3m", "share_of_atoms": 0.667, "formation_energy_eV_per_atom": -2.144, "structure_is_from": "the Materials Project"}, {"formula": "KLaS2", "space_group": "R-3m", "share_of_atoms": 0.333, "formation_energy_eV_per_atom": -2.205, "structure_is_from": "the Materials Project"}], "energy_above_that_mixture_meV_per_atom": 0}, "notes_on_the_results": {"notes": ["The lowest orders that were compared lie within 1 meV per magnetic atom of each other, so in this method the crystal would order only below about 10 K, if at all, unless other pairs of spins couple more strongly.", "Through its 6 S, La shares edges with 6 Ce. Through its 6 S, Ce shares edges with 3 La and 3 Ce. That count leaves out K.", "The magnetic order is undecided, since the lowest states are too close to rank with confidence.", "The gap depends on the order: in r²SCAN+rVV10 and on the same k-points, another state, with opposed spins and no net moment, has a gap that is 0.11 eV wider.", "The band gap is indirect, from the zone-boundary point k = (0, 0, 0.5) to the zone-boundary point k = (0, 1, 0). Both edges of the gap belong to the majority spin. The least direct gap within one spin lies at the zone-boundary point k = (0, 1, 0). Here k is in the reciprocal axes of the conventional cell.", "Beside the open 4f shell of trivalent Ce, the gap in r²SCAN+rVV10 usually opens at the 4f levels, and one of this size was typically a third of HSE06's in our tests."]}, "run_times": {"relaxation_and_ground_state": ["The learned potential PET-MAD, first guess at the structure, which DFT may not use (12 atoms): 17 s on 4 vCPUs (AMD EPYC).", "r²SCAN+rVV10 single point, 2 runs (12 atoms): 14 s (63 k-points, light settings) and 24 s (30 k-points, spin-polarised) on 4 vCPUs (Intel Xeon).", "r²SCAN+rVV10 single point, 9 runs (spin-polarised): from 14 s (12 atoms, 63 k-points, light settings) to 26 s (12 atoms, 5×5×5 k-mesh) on 16 vCPUs (Intel Xeon), summing to 3.0 min.", "r²SCAN+rVV10 relaxation (12 atoms, 4×4×4 k-mesh, spin-polarised, 6 steps): 2.0 min on 16 vCPUs (Intel Xeon).", "r²SCAN+rVV10 single point, 7 runs (spin-polarised): from 23 s (12 atoms, 63 k-points, light settings) to 69 s (12 atoms, 192 k-points) on 16 vCPUs (Intel Xeon), summing to 4.6 min.", "r²SCAN+rVV10 single point with band energies, 2 runs (12 atoms, 5×5×5 k-mesh, spin-polarised): 45 s (bands at 44 k-points) and 85 s (bands at 136 k-points) on 16 vCPUs (Intel Xeon).", "Together these used 3.2 vCPU-hours."]}}